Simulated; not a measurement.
{"formula": "RbAcSeS", "space_group": "R3m", "property": "relaxed structure and formation energy", "method": {"name": "r²SCAN+rVV10", "program": "dft", "known_error": "On compounds with a large volume per atom in our tests, it missed measured formation enthalpies by 0.06 eV per atom and volumes by 1.7% on average."}, "notes": ["A learned potential took the relaxation's first steps, and DFT finished it. No distortion of lower symmetry was looked for, except any that an order of spins or orbitals brings, so the crystal may be unstable against one.", "The values with spin–orbit coupling rest on a further run, with no atom moved. All the others leave it out.", "The hull is built from a list of measured and predicted phases of these elements, in the same method. Most of those were relaxed by a learned potential and then loosely by DFT, which in a few left the potential's cell as it was.", "The formation energy is relative to bcc Rb, fcc Ac, trigonal Se and orthorhombic S₈.", "Our list of phases has no other structure of this formula, so none was compared.", "Actinium has no stable isotope, so this crystal is radioactive.", "The gap in r²SCAN+rVV10 is typically 20 to 30% too narrow, by our tests.", "With spin–orbit coupling a gap in r²SCAN+rVV10 is usually too narrow, so it needn't be nearer the real one than the gap without."], "values": {"formation_energy_eV_per_atom": -2.098, "energy_above_hull_meV_per_atom": 40, "cohesive_energy_eV_per_atom": 4.71, "band_gap_eV": 3.12, "gap_is_direct": false, "least_direct_gap_eV": 3.24, "density_g_per_cm3": 5.1, "volume_Å3_per_atom": 34.47, "magnetic_order": "none", "formation_energy_with_spin_orbit_eV_per_atom": -2.096, "band_gap_with_spin_orbit_eV": 3.0, "least_direct_gap_with_spin_orbit_eV": 3.15, "dimensions_of_bonding": 3, "is_polar": true, "nearest_neighbours_Å": {"Ac–S": 3.01, "Ac–Se": 3.12, "Rb–Se": 3.44}, "neighbours": {"Rb": "3 Se at 3.44 Å and 3 S at 3.52 Å [RbSe₃S₃ trigonal prism]", "Ac": "3 S at 3.01 Å and 3 Se at 3.12 Å [AcS₃Se₃ octahedron, angles 86 to 96°]", "Se": "3 Ac at 3.12 Å and 3 Rb at 3.44 Å", "S": "3 Ac at 3.01 Å and 3 Rb at 3.52 Å"}, "shortest_distances_of_other_pairs_Å": {"Rb–Ac": 3.96}, "lowest_mixture_of_other_formulas": [{"formula": "RbAcS2", "space_group": "R-3m", "share_of_atoms": 0.5, "formation_energy_eV_per_atom": -2.184, "structure_is_by_analogy": true}, {"formula": "RbAcSe2", "space_group": "R-3m", "share_of_atoms": 0.5, "formation_energy_eV_per_atom": -2.092, "structure_is_by_analogy": true}], "energy_above_that_mixture_meV_per_atom": 40}, "structure": {"cell": {"a": 4.463, "c": 23.977}, "sites": [["Rb", "3a", 0, 0, 0], ["Ac", "3a", 0, 0, 0.165], ["Se", "3a", 0, 0, 0.5716], ["S", "3a", 0, 0, 0.7668]], "relaxed_in": "r²SCAN+rVV10", "before_relaxation": {"source": "a calculated one from the Alexandria database", "space_group": "R3m", "cell": {"a": 4.5, "c": 24.366}, "sites": [["Rb", "3a", 0, 0, 0], ["Ac", "3a", 0, 0, 0.1658], ["Se", "3a", 0, 0, 0.5715], ["S", "3a", 0, 0, 0.7695]]}}, "notes_on_the_results": {"notes": ["Through its 3 Se and 3 S, Ac shares edges with 6 Ac. That count leaves out Rb.", "No moments survive from a start with parallel spins.", "The band gap is indirect, from the zone-boundary point k = (0, 0, 1.5) to the zone-boundary point k = (0, 0.5, 1). The least direct gap lies at the zone-boundary point k = (0, 0.5, 1). Here k is in the reciprocal axes of the conventional cell."]}, "run_times": {"relaxation_and_ground_state": ["The learned potential PET-MAD, first guess at the structure, which DFT may not use (4 atoms): 14 s on 4 vCPUs (AMD EPYC).", "r²SCAN+rVV10 single point, 3 runs (4 atoms): from 20 s (49 k-points) to 36 s (64 k-points, spin-polarised) on 4 vCPUs (Intel Xeon), summing to 80 s.", "r²SCAN+rVV10 relaxation (4 atoms, 64 k-points, 6 steps): 73 s on 4 vCPUs (Intel Xeon).", "r²SCAN+rVV10 single point with band energies, 2 runs (4 atoms, 64 k-points): 14 s (bands at 8 k-points) and 29 s (bands at 51 k-points) on 4 vCPUs (Intel Xeon).", "r²SCAN+rVV10+SOC single point with band energies (4 atoms, 49 k-points, bands at 8 k-points): 46 s on 4 vCPUs (Intel Xeon).", "r²SCAN+rVV10+SOC single point with band energies (4 atoms, 49 k-points, with a search for the band edges over many further k-points): 41 s on 16 vCPUs (Intel Xeon).", "Together these used 28 vCPU-minutes."]}}